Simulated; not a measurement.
{"reaction": "Al(MeCp)3 → Al(MeCp)2 + MeCp", "what": "Loss of MeCp from tris(methylcyclopentadienyl)aluminium as a radical, in the gas", "ligands": {"MeCp": "methylcyclopentadienyl"}, "about": "Each species is calculated as one uncharged molecule in vacuum, in its lowest form found, whatever its form in a real solid, liquid or vapour. Molecules are chosen to fill series, and some have never been made.", "series": ["Loss of MeCp from M(MeCp)3 as a radical, in the gas", "Loss of X from AlX3 as a radical, in the gas"], "method": {"program": "The DFT code, in Gaussian basis sets, with all electrons and scalar relativity (X2C).", "structures": "Shapes, conformers and spins were searched with the learned potential OrbMol-v2. The lowest few of each spin were then relaxed in PBE0-D3(BJ), which also gave the harmonic vibrations. That used x2c-TZVPPall on C and H, and the energies' basis on other atoms.", "energies": "Single points on those structures, each with a search for lower electronic states, in x2c-TZVPPall (quadruple zeta from K on) with added diffuse functions, and with no counterpoise correction. Open shells are unrestricted, and so is a singlet where that lowers it. Each species has the spin that is lowest in ωB97M-V, which is the main method. ωB97M(2) is a double hybrid.", "CCSD(T)": "On restricted Hartree–Fock orbitals, in x2c-TZVPPall, plus MP2's change on going to x2c-QZVPPall with added diffuse functions. Hf to Hg instead have cc-pwCVTZ-PP and cc-pwCVQZ-PP, with core potentials. The valence is correlated, with any shells just under it, and the rest is frozen. It isn't extrapolated to a complete basis.", "thermal_terms": "An ideal gas at 1 bar, of rigid rotors with PBE0-D3(BJ)'s unscaled harmonic vibrations. The entropy of modes under about 100 cm⁻¹ is damped by Grimme's formula. Only one conformer counts, so entropies and free energies of floppy molecules are rough. All the methods share these terms, and the spin–orbit shift.", "charges_and_bond_orders": "Intrinsic charges and spin populations come from the DFT code's own form of intrinsic atomic orbitals, and bond orders are Wiberg–Mayer indices in similar orbitals.", "spin_orbit_coupling": "Only degenerate radicals' first-order lowering is counted, from their PBE0 orbitals, or for a free atom from the DFT code's built-in PBE atom."}, "check_against_measurements": "This reaction counts as unchecked, as the check had too few cases like it. On 36 measured main-group bond enthalpies (nearly all to H, halogens or alkyls, and none of them to Ga or In), ωB97M-V is off by a mean of 10 kJ/mol (3.1%), and passes the marks that were set beforehand.", "check_of_the_search": "Of 139 random reactions that were searched again, with 2.5 times the effort and other random starts, 0 of 263 species and 2 of 32 saddles came out over 4 kJ/mol lower. The largest fall in a barrier was 41 kJ/mol (13%). The reaction enthalpies moved by a mean of 0.1 kJ/mol (0.04%). That leaves out 1 whose repeat hadn't ended.", "products_less_reactants": {"enthalpy_at_298_K_kJ_per_mol": {"ωB97M-V": 268.0, "PBE0-D3(BJ)": 257.0, "r²SCAN-D4": 248.1, "ωB97M(2)": 269.7, "CCSD(T)": 266.6}, "agreement": "The 5 values agree on its sign. They span 22 kJ/mol, or 8% of ωB97M-V's.", "its_parts_kJ_per_mol": {"ωB97M-V electronic energy": 278.4, "spin–orbit shift": 0.0, "PBE0-D3(BJ) zero-point energy": -11.7, "heating to 298 K": 1.3}, "PBE0-D3(BJ)_entropy_at_298_K_J_per_mol_K": 210, "ωB97M-V_Gibbs_energy_at_1_bar_kJ_per_mol": {"298 K": 205, "500 K": 161, "700 K": 116}, "D3(BJ)_dispersion's_part_of_PBE0's_value_kJ_per_mol": 37.0}, "the_broken_bond_in_PBE0-D3(BJ)": {"ligand": "MeCp", "binds": "by 1 of its 5 possible donor atoms", "distances_Å": {"Al–C": [2.03, 2.547, 2.747, 3.258, 3.352]}, "sum_of_those_bonds'_orders": 0.84, "relaxed_force_constant_N_per_m": 139, "ligand's_intrinsic_charge_e": -0.4, "ligand's_Bader_charge_e": -0.75, "electronic_energy_to_part_the_unrelaxed_fragments_kJ_per_mol": 341, "their_relaxation_afterwards_kJ_per_mol": {"the rest": -33, "the ligand": -41}}, "ceilings_on_the_rate": {"method": "A rough ceiling, as no path was searched: the equilibrium constant, times the rate at which the two products would rejoin if every collision of hard spheres 5 Å across did so, and at most kT/h. A barrier to rejoining, a change of spin or the need to line up makes the real rate lower, perhaps by powers of ten. It's the forward rate alone, in the high-pressure limit, so a small molecule at a reactor's pressure can be far slower, and a surface far faster. The rates aren't checked against measurements, and an error of 10 kJ/mol changes one 8-fold at 300 °C. The methods share their entropies, whose error can be tenfold too, and isn't in the spread.", "200 °C": {"log10_of_the_rate_per_s": {"ωB97M-V": -8.7, "PBE0-D3(BJ)": -7.5, "r²SCAN-D4": -6.5, "ωB97M(2)": -8.9, "CCSD(T)": -8.5}, "spread_across_methods_in_powers_of_ten": 2.4, "in_ωB97M-V": {"set_by": "the products' parting", "ΔH_kJ_per_mol": 267, "log10_of_the_prefactor_of_exp(−ΔH/RT)_per_s": 20.8}}, "300 °C": {"log10_of_the_rate_per_s": {"ωB97M-V": -3.5, "PBE0-D3(BJ)": -2.5, "r²SCAN-D4": -1.7, "ωB97M(2)": -3.7, "CCSD(T)": -3.4}, "spread_across_methods_in_powers_of_ten": 2.0, "in_ωB97M-V": {"set_by": "the products' parting", "ΔH_kJ_per_mol": 266, "log10_of_the_prefactor_of_exp(−ΔH/RT)_per_s": 20.7}}, "400 °C": {"log10_of_the_rate_per_s": {"ωB97M-V": 0.1, "PBE0-D3(BJ)": 1.0, "r²SCAN-D4": 1.7, "ωB97M(2)": 0.0, "CCSD(T)": 0.3}, "spread_across_methods_in_powers_of_ten": 1.7, "in_ωB97M-V": {"set_by": "the products' parting", "ΔH_kJ_per_mol": 265, "log10_of_the_prefactor_of_exp(−ΔH/RT)_per_s": 20.7}}}, "species": [{"species": "Al(MeCp)3", "name": "tris(methylcyclopentadienyl)aluminium", "formula": "C18H21Al", "spin": "singlet", "starts_relaxed": {"by the learned potential": 32, "by DFT, until clearly higher": 4}, "in_PBE0-D3(BJ)": {"bonds_to_the_centre": [{"ligand": "MeCp", "count": 1, "binds": "by 2 of its 5 possible donor atoms", "distances_Å": {"Al–C": [2.082, 2.219, 2.714, 2.844, 3.091]}, "sum_of_those_bonds'_orders": 0.94, "ligand's_intrinsic_charge_e": -0.37}, {"ligand": "MeCp", "count": 1, "binds": "by 2 of its 5 possible donor atoms", "distances_Å": {"Al–C": [2.124, 2.151, 2.748, 2.783, 3.08]}, "sum_of_those_bonds'_orders": 0.92, "ligand's_intrinsic_charge_e": -0.38}, {"ligand": "MeCp", "count": 1, "binds": "by 1 of its 5 possible donor atoms", "distances_Å": {"Al–C": [2.03, 2.547, 2.747, 3.258, 3.352]}, "sum_of_those_bonds'_orders": 0.84, "relaxed_force_constant_N_per_m": 139, "ligand's_intrinsic_charge_e": -0.4}], "angles_degrees": {"MeCp–Al–MeCp": [117, 119, 123]}, "centre's_charge_e": {"intrinsic": 1.15, "Bader": 2.29}, "dipole_moment_D": 0.68, "highest_filled_level_eV": -5.91, "orbital_gap_eV": 5.2, "zero_point_energy_kJ_per_mol": 874.7, "entropy_at_298_K_J_per_mol_K": 605, "strongest_harmonic_infrared_bands_[cm⁻¹,km/mol]": [[478, 116], [494, 118], [819, 301], [829, 196], [3037, 94]], "atoms_Å": "Al 0.000 0.000 0.000; C -0.917 1.785 0.553; C 0.139 2.375 1.308; C 0.191 2.458 2.795; C 1.079 2.868 0.407; C 0.646 2.618 -0.906; C -0.587 1.962 -0.855; H -1.905 1.559 0.926; H -0.429 3.280 3.163; H -0.176 1.543 3.263; H 1.209 2.634 3.147; H 2.022 3.319 0.682; H 1.192 2.851 -1.809; H -1.253 1.759 -1.679; C -3.001 -0.641 -0.253; C -2.330 -1.181 0.855; C -2.767 -1.121 2.278; C -1.127 -1.757 0.390; C -1.065 -1.548 -1.047; C -2.243 -0.861 -1.403; H -3.930 -0.089 -0.209; H -2.860 -0.091 2.633; H -3.744 -1.592 2.408; H -2.058 -1.633 2.929; H -0.470 -2.407 0.950; H -0.375 -2.041 -1.716; H -2.492 -0.529 -2.401; C 2.009 -0.254 0.142; C 2.222 -1.535 -0.506; C 2.472 -1.724 -1.962; C 2.177 -2.506 0.466; C 1.999 -1.894 1.741; C 1.930 -0.534 1.574; H 2.443 0.664 -0.239; H 3.482 -1.402 -2.234; H 1.781 -1.140 -2.577; H 2.373 -2.772 -2.248; H 2.253 -3.570 0.287; H 1.910 -2.421 2.682; H 1.846 0.215 2.347"}}, {"species": "Al(MeCp)2", "name": "bis(methylcyclopentadienyl)aluminium", "formula": "C12H14Al", "spin": "doublet", "⟨S²⟩_in_ωB97M-V": 0.751, "starts_relaxed": {"by the learned potential": 32, "by DFT, until clearly higher": 3}, "in_PBE0-D3(BJ)": {"bonds_to_the_centre": [{"ligand": "MeCp", "count": 1, "binds": "by 5 of its 5 possible donor atoms", "distances_Å": {"Al–C": [2.236, 2.294, 2.342, 2.463, 2.513]}, "sum_of_those_bonds'_orders": 0.99, "ligand's_intrinsic_charge_e": -0.38}, {"ligand": "MeCp", "count": 1, "binds": "by 5 of its 5 possible donor atoms", "distances_Å": {"Al–C": [2.245, 2.257, 2.421, 2.443, 2.556]}, "sum_of_those_bonds'_orders": 0.99, "ligand's_intrinsic_charge_e": -0.38}], "angles_degrees": {"MeCp–Al–MeCp": [158]}, "centre's_charge_e": {"intrinsic": 0.76, "Bader": 1.69}, "centre's_intrinsic_spin_population": 0.9, "dipole_moment_D": 0.5, "highest_filled_level_eV": -4.49, "orbital_gap_eV": 2.88, "zero_point_energy_kJ_per_mol": 581.9, "entropy_at_298_K_J_per_mol_K": 495, "strongest_harmonic_infrared_bands_[cm⁻¹,km/mol]": [[400, 258], [796, 155], [810, 131], [852, 138], [3044, 72]], "atoms_Å": "Al 0.000 0.000 0.000; C -1.270 -1.946 0.289; C -0.542 -2.293 -0.873; C -1.117 -2.583 -2.216; C 0.821 -2.259 -0.537; C 0.949 -1.916 0.831; C -0.354 -1.745 1.353; H -2.345 -1.874 0.362; H -0.382 -2.414 -3.005; H -1.983 -1.952 -2.424; H -1.445 -3.624 -2.288; H 1.639 -2.422 -1.223; H 1.872 -1.826 1.384; H -0.607 -1.499 2.373; C 1.279 2.034 0.295; C 0.751 1.508 1.501; C 1.533 1.043 2.683; C -0.664 1.616 1.410; C -0.984 2.229 0.172; C 0.215 2.497 -0.503; H 2.329 2.073 0.045; H 1.005 0.265 3.237; H 2.505 0.647 2.388; H 1.712 1.870 3.376; H -1.365 1.326 2.179; H -1.981 2.418 -0.196; H 0.303 2.895 -1.502"}}, {"species": "MeCp", "name": "methylcyclopentadienyl radical", "formula": "C6H7", "smiles": "CC1=CC=C[CH]1", "spin": "doublet", "⟨S²⟩_in_ωB97M-V": 0.765}], "run_times": ["search over shapes, conformers and spins, with the learned potential OrbMol-v2, 3 runs (13 to 40 atoms): 31 to 429 s each on 4 vCPUs (AMD EPYC).", "PBE0-D3(BJ) relaxations and vibrations, in the DFT code, 2 runs (27 to 40 atoms): 364 to 955 s each on 16 vCPUs (AMD EPYC).", "single points in four functionals, with PBE0's charges and bond orders, in the DFT code, 2 runs (27 to 40 atoms): 138 to 430 s each on 16 vCPUs (AMD EPYC).", "PBE0-D3(BJ) relaxations and vibrations, in the DFT code (13 atoms): 57 s on 4 vCPUs (AMD EPYC).", "single points in four functionals, with PBE0's charges and bond orders, in the DFT code (13 atoms): 67 s on 4 vCPUs (AMD EPYC).", "CCSD(T) in a triple-zeta basis, and MP2 in a quadruple-zeta one, in the DFT code (40 atoms): 138 s on one H200.", "CCSD(T) in a triple-zeta basis, and MP2 in a quadruple-zeta one, in the DFT code (27 atoms): 113 s on one H100.", "CCSD(T) in a triple-zeta basis, and MP2 in a quadruple-zeta one, in the DFT code (13 atoms): 118 s on 16 vCPUs (AMD EPYC).", "PBE0-D3(BJ) single points of the two unrelaxed fragments, in the DFT code (27 atoms): 16 s on 16 vCPUs (AMD EPYC)."]}